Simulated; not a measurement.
{"formula": "ZrO2", "space_group": "P4_2/nmc", "property": "a dopant's or impurity's charge states, levels and formation energy", "of": {"defect": "interstitial Si"}, "series": ["Guests between the atoms in ZrO2 (P4_2/nmc)", "Si between the atoms in different crystals"], "results": {"r²SCAN": {"method": {"name": "r²SCAN supercell at one k-point, searched from several starting structures in PBEsol, corrected for its size, and set against HSE06's band edges, with the energies of the states that are stable or nearly so from a larger supercell of 144 atoms", "program": "VASP 6.6.1 for the supercells and the alignment of the band edges, and our DFT code for the host's permittivities, gap in HSE06 and competing phases, with our own scripts for the search, the relaxations and the size correction", "known_error": "As it's run here, against 10 measured levels of interstitials (all in Si or Ge), this method was 0.08 eV off on average, or 7% of the gap (18% at worst), where guessing mid-gap is 27% off. Any that it didn't find in the gap (2) count as at its edge. That passed our mark. The tests of the method as it's run here weren't blind: the calculation, and our rules for which values count, were refined after results on those cases had been seen, though nothing was fitted to them. Formation energies were checked only for 8 interstitial 3d metals in Si, and were 0.43 eV (16%) from measured ones on average, and mostly too low.", "formation_energies": "They are VASP's, all lowered by 0.22 eV, which is our DFT code's difference from it on single points at a charge of +4, each with its own elements. That is because VASP's PAW files here are lighter. At a charge of 0 the shifted energy still lies about 0.11 eV below our DFT code's."}, "values": {"host_band_gap_in_HSE06_eV": 5.71, "stable_charges": null, "transition_levels": [{"charges": "+4/0", "above_valence_band_eV": null, "below_conduction_band_eV": null}], "formation_energy_with_fermi_level_at_valence_band_top_eV": {"+4": null, "+2": -2.71, "+1": 1.89, "0": 6.26}, "formation_energy_with_fermi_level_in_mid_gap_eV": null, "growth_for_these_energies": {"favours_the_defect": "most", "chemical_potentials_from_elements_at_0_K_eV": {"Si": -0.1}, "in_equilibrium_with": ["solid ZrSi from the Materials Project", "solid ZrSiO₄ from the Materials Project"]}, "capture_of_a_carrier": {"charge_before": 0, "captures": "hole", "zero_phonon_line_eV": 4.37, "relaxation_energy_eV": 0.61, "mean_phonon_energy_meV": 64, "huang_rhys_factor": 9.6, "classical_barrier_to_nonradiative_capture_eV": 5.78, "emission_peak_if_radiative_eV": 3.76, "emission_width_at_300_K_eV": 0.51}}, "bader_charges": {"method": "Bader's partition of r²SCAN's density in our DFT code, on VASP's structures and spins, in units of e. They are usually much smaller than formal charges.", "by_the_cell's_charge": {"+4": {"guest": 3.3, "nearest_neighbours": [{"element": "O", "count": 4, "mean_charge": -1.53, "in_the_perfect_crystal": -1.35}]}, "0": {"guest": 2.08, "nearest_neighbours": [{"element": "O", "count": 3, "mean_charge": -1.53, "in_the_perfect_crystal": -1.35}]}}}, "second_code": {"method": "Our DFT code repeated the stable states in r²SCAN as single points on VASP's structures and spins, with its own PAW files and its own energies of the elements. It then searched each for a lower electronic state, with the spin free and the atoms held. The structures, the band edges, any change in a larger supercell and any hydrogen-like estimate are taken from the first calculation, so those aren't checked.", "search_by_charge": {"+4": "It found no state more than 0.05 eV lower.", "0": "It found no state more than 0.05 eV lower."}}}, "HSE06": {"method": {"name": "HSE06 supercell at one k-point, with the atoms relaxed from where r²SCAN left them after a search in PBEsol, and corrected for its size, with r²SCAN's changes of energy in a larger supercell of 144 atoms", "program": "Our DFT code, after the semilocal runs in VASP 6.6.1, with our own scripts for the search, the relaxations and the size correction", "known_error": "As it's run here, against 9 measured levels of interstitials (all in Si or Ge), this method was 0.13 eV off on average, or 12% of the gap (28% at worst), where guessing mid-gap is 26% off. Any that it didn't find in the gap (2) count as at its edge. That missed our pass mark, since it lacked over a fifth of the levels. It gave no value for 1 more. The tests of the method as it's run here weren't blind: the calculation, and our rules for which values count, were refined after results on those cases had been seen, though nothing was fitted to them."}, "values": {"host_band_gap_eV": 5.71, "stable_charges": null, "transition_levels": [{"charges": "+4/0", "above_valence_band_eV": null, "below_conduction_band_eV": null}]}, "second_code": {"method": "For a random sample, VASP repeated this study in HSE06 with its own PAW files, from the same structures of r²SCAN's, which it relaxed. It shares the host's gap, the step from the supercell's k-point to the valence-band top, the permittivity and r²SCAN's changes in a larger supercell. It tried only the spins that r²SCAN had, and made no search for a lower state."}}, "DD-RSH-CAM": {"method": {"name": "DD-RSH-CAM supercell at one k-point, with the atoms relaxed from where r²SCAN left them after a search in PBEsol, and corrected for its size, with r²SCAN's changes of energy in a larger supercell of 144 atoms", "program": "Our DFT code, after the semilocal runs in VASP 6.6.1, with our own scripts for the search, the relaxations and the size correction", "known_error": "As it's run here, against 9 measured levels of interstitials (all in Si or Ge), this method was 0.23 eV off on average, or 20% of the gap (54% at worst), and mostly too high, where guessing mid-gap is 26% off. Any that it didn't find in the gap (2) count as at its edge. That missed our pass mark, since it lacked over a fifth of the levels. It gave no value for 1 more. The tests of the method as it's run here weren't blind: the calculation, and our rules for which values count, were refined after results on those cases had been seen, though nothing was fitted to them."}, "values": {"host_band_gap_eV": 6.64, "stable_charges": null, "transition_levels": [{"charges": "+4/0", "above_valence_band_eV": null, "below_conduction_band_eV": null}]}, "second_code": {"method": "For a random sample, VASP repeated this study in DD-RSH-CAM with its own PAW files, from the same structures of r²SCAN's, which it relaxed. It shares the host's gap, the step from the supercell's k-point to the valence-band top, the permittivity and r²SCAN's changes in a larger supercell. It tried only the spins that r²SCAN had, and made no search for a lower state."}}}, "agreement": "No functional gave this defect settled charges or levels, so there are none to compare.", "explaining_quantities": {"about": "These are for the first supercell, and the charges that came out stable, except those whose energy is only an estimate. Each functional relaxes from the last one's structure, and stops once it's predicted to gain under 8 meV more (16 in r²SCAN, after its first step), so distances may be a few hundredths of an Å off its own minimum, or still the last one's. One k-point can split bonds that should be equal, by as much as 6% for a soft centre in a narrow gap, and so a splitting of that size doesn't show a real distortion. A guest's move off its site may be false too. Orbitals are Kohn–Sham ones at the supercell's one k-point, which misses the band edges, and count from that functional's own valence-band top with no correction for the cell's charge, so they aren't transition levels. The nearest atoms needn't all be bonded.", "host_band_edges_on_r²SCAN's_structure_with_the_mean_potentials_aligned": {"r²SCAN": {"valence_band_top_eV": 0.0, "conduction_band_bottom_eV": 4.59}, "HSE06": {"valence_band_top_eV": -0.72, "conduction_band_bottom_eV": 4.99}}, "host_static_permittivity_in_r²SCAN_principal_values": [18.0, 76.2, 76.2], "r²SCAN": {"moments_and_shares": "within VASP's atomic spheres", "by_charge": {"+4": {"is_settled": false, "nearest_atoms_Å": {"O": [1.64, 1.64, 1.64, 1.64]}, "largest_move_of_a_host_atom_Å": 0.44, "the_cell's_moment_μB": 0, "highest_filled_orbital": {"eV": -0.07, "percent_on_the_guest": 0}, "lowest_empty_orbital": {"eV": 4.6, "percent_on_the_guest": 0}}, "0": {"is_settled": false, "nearest_atoms_Å": {"O": [1.68, 1.69, 1.76, 2.57]}, "largest_move_of_a_host_atom_Å": 2.16, "the_cell's_moment_μB": 0, "highest_filled_orbital": {"eV": 3.24, "percent_on_the_guest": 0}, "lowest_empty_orbital": {"eV": 4.56, "percent_on_the_guest": 2}}}}, "HSE06": {"moments_and_shares": "Hirshfeld's and Voronoi's, in our DFT code", "by_charge": {"+4": {"is_settled": false, "nearest_atoms_Å": {"O": [1.63, 1.63, 1.64, 1.64]}, "largest_move_of_a_host_atom_Å": 0.44, "the_cell's_moment_μB": 0, "highest_filled_orbital": {"eV": -0.09, "percent_on_the_guest": 0}, "lowest_empty_orbital": {"eV": 5.74, "percent_on_the_guest": 0}}, "0": {"is_settled": false, "nearest_atoms_Å": {"O": [1.68, 1.68, 1.76, 2.6]}, "largest_move_of_a_host_atom_Å": 2.15, "the_cell's_moment_μB": 0, "highest_filled_orbital": {"eV": 3.75, "percent_on_the_guest": 0}, "lowest_empty_orbital": {"eV": 5.64, "percent_on_the_guest": 2}}}}, "DD-RSH-CAM": {"moments_and_shares": "Hirshfeld's and Voronoi's, in our DFT code", "by_charge": {"+4": {"is_settled": false, "nearest_atoms_Å": {"O": [1.62, 1.62, 1.62, 1.62]}, "largest_move_of_a_host_atom_Å": 0.45, "the_cell's_moment_μB": 0, "highest_filled_orbital": {"eV": -0.09, "percent_on_the_guest": 0}, "lowest_empty_orbital": {"eV": 6.67, "percent_on_the_guest": 0}}, "0": {"is_settled": false, "nearest_atoms_Å": {"O": [1.66, 1.67, 1.74, 2.62]}, "largest_move_of_a_host_atom_Å": 2.14, "the_cell's_moment_μB": 0, "highest_filled_orbital": {"eV": 4.07, "percent_on_the_guest": 0}, "lowest_empty_orbital": {"eV": 6.5, "percent_on_the_guest": 2}}}}}, "structure": {"host": {"relaxed_in": "r²SCAN", "relaxed_by": "our DFT code", "origin_choice": 2, "cell": {"a": 3.601, "c": 5.227}, "sites": [["Zr", "2a", 0.75, 0.25, 0.75], ["O", "4d", 0.25, 0.25, 0.0532]], "starting_structure": "a calculated one from the Materials Project"}, "defect_in_r²SCAN": {"supercell_vectors_Å": [[3.601, 7.202, -5.227], [3.601, 7.202, 5.227], [7.202, -3.601, -5.227]], "the_16_nearest_atoms_from_the_guest_by_charge_Å": {"+4, not settled": [["O", 0.01, -1.42, 0.83], ["O", -1.41, -0.01, -0.85], ["O", 1.41, 0.01, -0.85], ["O", -0.01, 1.42, 0.84], ["O", -1.83, -0.03, 1.66], ["O", 1.83, 0.02, 1.67], ["O", 0.03, -1.84, -1.69], ["O", -0.02, 1.84, -1.68], ["Zr", -1.96, -1.97, 0.03], ["Zr", 1.97, -1.95, -0.06], ["Zr", 1.95, 1.98, 0.03], ["Zr", -1.97, 1.96, -0.05], ["Zr", 0.0, 0.0, 2.8], ["Zr", 0.0, 0.0, -2.81], ["O", 0.04, -1.85, 3.6], ["O", -0.04, 1.86, 3.6]], "0, not settled": [["O", 0.21, 1.17, -1.19], ["O", -1.58, -0.28, 0.54], ["O", 0.24, 1.13, 1.33], ["O", 2.34, -0.38, 0.98], ["Zr", 1.71, -2.04, -0.29], ["O", -1.8, -0.55, -2.04], ["O", 0.18, -2.6, 1.21], ["O", 2.13, -0.61, -1.91], ["Zr", 0.19, 3.09, -0.36], ["Zr", -1.7, 1.31, 2.33], ["O", 0.19, -2.67, -1.69], ["Zr", 2.24, 1.32, 2.14], ["Zr", -3.39, -0.52, -0.49], ["O", -1.57, 3.11, 0.69], ["Zr", -1.63, -2.41, 2.2], ["O", -1.76, -0.59, 3.15]]}}}, "notes": {"on all the methods": ["Charges from +4 to 0 were calculated, in a supercell of 60 atoms whose images lie 9.6 Å apart. There, at one mean-value k-point, away from Γ, VASP relaxed 80 defect structures with PBEsol, and then, with r²SCAN, the best at each charge that the defect held. A relaxation stops, often at its first step in the second functional, once it is predicted to gain under 4 meV more in the first or 8 meV in the second (16 after its first step), and that gain is counted. One that runs out of steps may have up to 50 meV left. The size correction (after Kumagai and Oba) uses a static permittivity of 18 to 76 by axis. Of the structures in PBEsol, 48 began from random places, at charges of +4, +2, +1 and 0, and two of these came to no usable end. Where PBEsol left other forms near the best there, the lowest few were relaxed in r²SCAN too. Last, seven in PBEsol began from the best structure of a nearby charge. That stage, with its finds carried to nearby charges, lowered the first supercell's own state by 0.13 eV at +1 and 0.30 eV at 0. Since the first supercell's size can decide between close structures, one more of them, at a charge of +4, was relaxed in r²SCAN in a larger one too. So were two that came of relaxing a winner's structure at a nearby charge in the first supercell, at charges of +3 and +2. For the charge +4 such a structure lies 0.22 eV (4% of HSE06's gap) below the earlier choice there, and 0.06 eV below it in the first supercell. It takes that one's place in both cells. A structure that was replaced didn't go on to the hybrids, in which it could be the lower.", "At a charge of 0 at least one starting structure didn't settle, or moved atoms too far out for this cell, and is left out. At a charge of +4 the search's last stage found a form 0.3 eV lower in PBEsol. It isn't counted, since it moved atoms too far out for this cell, may have distorted the crystal as a whole, or didn't settle in r²SCAN, so such a state isn't ruled out, and the energy and levels at that charge may be off by as much. No run was made at a negative charge, since the search stops where PBEsol shows no level of the defect's own for more electrons, so such a state isn't ruled out. No sure result came of the search for a distortion that traps an electron at a charge of +4, so a lower state at a charge of +3 may have been missed.", "Only its likeliest places and some random ones were calculated, so a lower one may have been missed.", "A guest that takes a host atom's site, and leaves that atom between the others, can count as this defect too, but the search often misses such forms. The values aren't compared with those of the two as separate defects, which may cost less.", "At a charge of 0 it has pushed one Zr so far that it may have taken that atom's site, and left that atom as the interstitial. The two may then cost less apart.", "Only the nearest neighbours are listed, so longer bonds may be left out.", "Every value leaves out spin–orbit coupling, which in r²SCAN hardly changes the host's gap.", "The host was relaxed with its symmetry kept. On a coarser k-mesh that both codes took, VASP's gap with the supercell's PAW files differs from our DFT code's in HSE06 by +0.002 eV (+0.0%), and in DD-RSH-CAM by +0.007 eV (+0.1%).", "DD-RSH-CAM's share of exact exchange comes from the electronic permittivity in r²SCAN, and wasn't made self-consistent. Fitted to the screening in the random-phase approximation on r²SCAN's bands, its inverse range is 1.49 Å⁻¹.", "The search can still miss a lower structure. In 91 settled defects of a random sample, twelve further random starting structures at each charge that they held lowered the least energy at some Fermi level by over 0.1 eV in 11, in r²SCAN's first supercell. The median of those falls was 0.4 eV (17% of the gap), and the largest 1.9 eV. Counting unstable charges too, 27 of 424 states fell by over 0.1 eV. This record's values include no such further random structures.", "At a charge of +1 and 0, the stage with random starts replaced the search's earlier state, for a gain of under 0.5 eV. That earlier state didn't go on to any larger supercell or hybrid, where it could be the lower. ", "To scale any error here, 0.1 eV is 1.8% of this crystal's gap in HSE06. The tests and other runs of ours that the methods' notes cite mostly used earlier builds of the programs."], "on r²SCAN": ["Aligned by the mean electrostatic potential, HSE06's valence-band top lies 0.72 eV below r²SCAN's, and its conduction-band bottom 0.40 eV above r²SCAN's, whose gap is 4.59 eV with the supercell's settings. Unless it is said below, a deep level stays put while those edges move, so its depth changes by that edge's shift.", "With r²SCAN, VASP also relaxed the states that are stable or nearly so in a larger supercell, of 144 atoms whose images lie 12.7 Å apart, and corrected them likewise. That changed their energies by −0.28 eV at +4, −0.26 eV at +3, +0.03 eV at +2, −0.20 eV at +1 and −0.07 eV at 0. The results include those changes, while the structures and the relaxation that follows a capture are the first cell's. Any other charge takes the change of the nearest one that was repeated, or of that one's earlier structure where the larger cell chose another. Counting from the valence-band top, and with the structures that the larger cell chose, the first cell alone gave (+4/0) at 4.60 eV. Not all of that is settled. A still larger cell might move the formation energy by up to as much again, either way.", "At a charge of +4, it has 4 O at 1.64 Å. At a charge of 0, it has 3 O at 1.68 to 1.76 Å, and one Zr atom has moved 2.2 Å away from it.", "At a charge of +2 it or the atoms near it can rearrange, but the best such structure that was found misses being stable by 0.34 eV where it comes nearest: it has 4 O at 1.68 to 1.84 Å, and one Zr atom has moved 1.4 Å away from it.", "From its element at 0 K, whatever else that would form, it costs 0.10 eV less.", "At a charge of 0 the defect can capture a hole from the valence-band top, which frees 4.37 eV. The atoms then move, by 1.5 amu^½ Å in mass-weighted distance, and give 0.61 eV to phonons, so the emission peaks at 3.76 eV. Of that relaxation, 0.32 eV is the correction for the cell's size, mostly for the ions' polarisation beyond it. The motion and its forces are only those within the cell. By the forces that set off that motion, the phonons' mean energy is 64 meV, and so the Huang–Rhys factor is 9.6. That makes the band 0.46 eV wide at half its height in the cold, and 0.51 eV at 300 K. The two states' parabolas cross 5.8 eV up, which is the classical barrier to capture without light. Any error in HSE06's gap passes into these energies. This capture is at the level (+1/0), 4.37 eV above the valence-band top and 1.34 eV below the conduction-band bottom. That isn't among the levels above, since the state at a charge of +1 misses being stable by 0.28 eV where it comes nearest. In that state, with one unpaired electron and 43% of the atoms' spin on one Zr, it has 3 O at 1.69 to 1.76 Å, and one Zr atom has moved 2.1 Å away from it. Stiff modes rule the phonons' mean energy, so the Huang–Rhys factor is a lower bound. The hole is taken from its band's edge, though by this method it first traps itself in this crystal, by 0.48 eV, which would lower the zero-phonon line by as much. In our tests of an earlier version of this method in GaN, emission peaks were 0.15 to 0.9 eV too low, or 4 to 26% of its gap.", "These further numbers aren't settled. At a charge of +3 the search for a trapped electron found one that is bound by 0.96 eV, but without the electron that structure relaxes in PBEsol to 0.21 eV below the counted one at +4. The distortion that traps the electron costs 1.41 eV, so that its light would peak at 3.34 eV.", "At a charge of +4 a lower form was found that couldn't be counted, so its energy and levels aren't settled. That charge may be the lowest in mid-gap, so the energy there isn't settled.", "These numbers aren't settled, and are only for information. The charges that came out stable are +4 and 0. With the Fermi level at the valence-band top, the formation energy came out at −12.35 eV at a charge of +4 and −7.02 eV at +3. Counted from the valence-band top, the runs put the level (+4/0) at 4.65 eV. In mid-gap the formation energy came out at −0.93 eV.", "O₂ is taken as no richer than at 1000 K and 1 bar, and all else is at 0 K.", "The size correction reaches 1.6 eV in the first supercell, so the energy at a charge of +4 is less sure. HSE06 often makes so wide a gap too narrow, by a few tenths of an eV or, in the widest, by over 2 eV, so levels may lie further from one edge or both than is given, and one just inside the true gap may be missed. The edges' error also passes into the formation energies of charged states, and of those with a shallow or localised carrier.", "The chemical potentials rest on energies at 0 K in r²SCAN, by our DFT code, of the elements, the host and any competing phases, each relaxed within its symmetry and searched for lower magnetic states in small cells. Those phases were picked from lists of known and predicted crystals by earlier calculations and learned potentials' estimates, so one may have been missed. Unmeasured cells that seem to be only the host with a little of the guest weren't counted."], "on HSE06": ["Our DFT code then relaxed the perfect cell and five of the defect's structures in HSE06, on the same lattice. The perfect cell's atoms moved by up to 0.02 Å, which gained 0.02 eV, and the defect's structures were given the same moves beforehand. The valence-band top and the gap of 5.71 eV are HSE06's by our DFT code for the crystal's own cell, whose atoms were relaxed likewise, but on a k-mesh and with its symmetry kept. That hardly changed the gap.", "The study in r²SCAN has these doubts. At a charge of +4 a lower form was found that couldn't be counted, so its energy and levels aren't settled. That charge may be the lowest in mid-gap, so the energy there isn't settled. The hybrid started only from its structures, so a level beside a charge of +4 isn't settled here either.", "At each structure's end our DFT code searched for a lower electronic state, with the net spin free. The atoms were held in that search, so it can miss a state that is lower only once they have moved. For the states that count it found none more than 0.03 eV lower.", "With r²SCAN, VASP also relaxed the states that are stable or nearly so in a larger supercell, of 144 atoms whose images lie 12.7 Å apart, and corrected them likewise. That changed their energies by −0.28 eV at +4, −0.26 eV at +3, +0.03 eV at +2, −0.20 eV at +1 and −0.07 eV at 0. HSE06 wasn't run in that cell, and its energies at those charges are given the same changes. Any other charge takes the change of the nearest one that was repeated, or of that one's earlier structure where the larger cell chose another.", "As the Fermi level rises through the gap, the defect's charge seems to go from +4 to 0. (+4/0) isn't settled, and came out 4.74 eV above the valence-band top and 0.96 eV below the conduction-band bottom. It takes more than one electron at once (negative U), and there the charge +3 lies 0.30 eV higher, +2 lies 0.26 eV higher and +1 lies 0.28 eV higher. No negative state was found to be stable in the gap.", "Counting from the valence-band top, the study from r²SCAN's energies, in the same gap, has (+4/0) at 4.65 eV. Not all of that study's levels are settled.", "At a charge of +4, it has 4 O at 1.63 Å. At a charge of 0, it has 3 O at 1.68 to 1.76 Å, and one Zr atom has moved 2.2 Å away from it.", "At a charge of +2 it can rearrange, but the best such structure that was found misses being stable by 0.26 eV where it comes nearest: it has 4 O at 1.69 to 1.85 Å, and one Zr atom has moved 1.4 Å away from it.", "The defect's own relaxation in HSE06 gained 0.02 eV at +4, 0.04 eV at +3, 0.04 eV at +2, 0.03 eV at +1 and 0.04 eV at 0.", "The following capture's numbers are only for information, and aren't settled, since one of its two states isn't counted as stable. At a charge of 0 the defect can capture a hole from the valence-band top, which frees 4.46 eV. The atoms then move, by 1.7 amu^½ Å in mass-weighted distance, and give 0.65 eV to phonons, so the emission peaks at 3.81 eV. Of that relaxation, 0.33 eV is the correction for the cell's size, mostly for the ions' polarisation beyond it. The motion and its forces are only those within the cell. By the forces that set off that motion, the phonons' mean energy is 63 meV, and so the Huang–Rhys factor is 10. That makes the band 0.48 eV wide at half its height in the cold, and 0.52 eV at 300 K. The two states' parabolas cross 5.6 eV up, which is the classical barrier to capture without light. Any error in HSE06's gap passes into these energies. This capture is at the level (+1/0), 4.46 eV above the valence-band top and 1.25 eV below the conduction-band bottom. That isn't among the levels above, since the state at a charge of +1 misses being stable by 0.28 eV where it comes nearest. In that state, with one unpaired electron and 37% of the atoms' spin on one Zr, it has 3 O at 1.68 to 1.75 Å, and one Zr atom has moved 2.1 Å away from it.", "HSE06 often makes so wide a gap too narrow, by a few tenths of an eV or, in the widest, by over 2 eV, so levels may lie further from one edge or both than is given, and one just inside the true gap may be missed."], "on DD-RSH-CAM": ["Our DFT code then relaxed the perfect cell and five of the defect's structures in DD-RSH-CAM, on the same lattice. The perfect cell's atoms moved by up to 0.03 Å, which gained 0.08 eV, and the defect's structures were given the same moves beforehand. The valence-band top and the gap of 6.64 eV are DD-RSH-CAM's by our DFT code for the crystal's own cell, whose atoms were relaxed likewise, but on a k-mesh and with its symmetry kept. That widened the gap by 0.03 eV. DD-RSH-CAM's share of exact exchange falls from 100% at short range to 20% at long range, which is the inverse of the crystal's electronic permittivity, and is half way between at 0.3 Å. Where a band edge is made of d levels whose shell isn't full, DD-RSH-CAM's gap can be far too wide: by 1 to 3 eV in the monoxides from MnO to NiO (Liu et al., 2020, J. Phys.: Condens. Matter 32, 015502). In our tests it is 0.7 eV too wide in TiO₂, whose shell is empty, and in LiCoO₂, whose cobalt has no moment, it is 6.5 eV where HSE06 gives 4.2.", "The study in r²SCAN has these doubts. At a charge of +4 a lower form was found that couldn't be counted, so its energy and levels aren't settled. That charge may be the lowest in mid-gap, so the energy there isn't settled. The hybrid started only from its structures, so a level beside a charge of +4 isn't settled here either.", "At each structure's end our DFT code searched for a lower electronic state, with the net spin free. The atoms were held in that search, so it can miss a state that is lower only once they have moved. For the states that count it found none more than 0.03 eV lower.", "With r²SCAN, VASP also relaxed the states that are stable or nearly so in a larger supercell, of 144 atoms whose images lie 12.7 Å apart, and corrected them likewise. That changed their energies by −0.28 eV at +4, −0.26 eV at +3, +0.03 eV at +2, −0.20 eV at +1 and −0.07 eV at 0. DD-RSH-CAM wasn't run in that cell, and its energies at those charges are given the same changes. Any other charge takes the change of the nearest one that was repeated, or of that one's earlier structure where the larger cell chose another.", "As the Fermi level rises through the gap, the defect's charge seems to go from +4 to 0. (+4/0) isn't settled, and came out 5.40 eV above the valence-band top and 1.24 eV below the conduction-band bottom. It takes more than one electron at once (negative U), and there the charge +3 lies 0.32 eV higher, +2 lies 0.27 eV higher and +1 lies 0.32 eV higher. No negative state was found to be stable in the gap.", "Counting from the valence-band top, the study from r²SCAN's energies, in HSE06's gap of 5.7 eV, has (+4/0) at 4.65 eV. That puts (+4/0) 1.06 eV below HSE06's conduction-band bottom. Not all of that study's levels are settled.", "At a charge of +4, it has 4 O at 1.62 Å. At a charge of 0, it has 3 O at 1.66 to 1.74 Å, and one Zr atom has moved 2.1 Å away from it.", "At a charge of +2 it can rearrange, but the best such structure that was found misses being stable by 0.27 eV where it comes nearest: it has 4 O at 1.67 to 1.86 Å, and one Zr atom has moved 1.4 Å away from it.", "The defect's own relaxation in DD-RSH-CAM gained 0.04 eV at +4, 0.09 eV at +3, 0.11 eV at +2, 0.11 eV at +1 and 0.11 eV at 0.", "The following capture's numbers are only for information, and aren't settled, since one of its two states isn't counted as stable. At a charge of 0 the defect can capture a hole from the valence-band top, which frees 5.08 eV. The atoms then move, by 1.8 amu^½ Å in mass-weighted distance, and give 0.68 eV to phonons, so the emission peaks at 4.40 eV. Of that relaxation, 0.34 eV is the correction for the cell's size, mostly for the ions' polarisation beyond it. The motion and its forces are only those within the cell. By the forces that set off that motion, the phonons' mean energy is 64 meV, and so the Huang–Rhys factor is 11. That makes the band 0.49 eV wide at half its height in the cold, and 0.53 eV at 300 K. The two states' parabolas cross 7.2 eV up, which is the classical barrier to capture without light. Any error in DD-RSH-CAM's gap passes into these energies. This capture is at the level (+1/0), 5.08 eV above the valence-band top and 1.56 eV below the conduction-band bottom. That isn't among the levels above, since the state at a charge of +1 misses being stable by 0.32 eV where it comes nearest. In that state, with one unpaired electron and 39% of the atoms' spin on one Zr, it has 3 O at 1.66 to 1.73 Å, and one Zr atom has moved 2.1 Å away from it."]}, "run_times": ["HSE06 single point, with a search for lower states, in our DFT code, 2 runs (60 to 61 atoms): 186 to 290 s each on 8 vCPUs (AMD EPYC).", "HSE06 relaxation, with a search for lower states, in our DFT code, 6 runs (60 to 61 atoms): 112 to 1,071 s each on 8 vCPUs (AMD EPYC, Intel Xeon).", "HSE06 band edges of the host in our DFT code (6 atoms): 7 s on 16 vCPUs (AMD EPYC).", "HSE06 relaxation of the host's own cell in our DFT code (6 atoms): 18 s on 8 vCPUs (AMD EPYC).", "HSE06 band edges of the host in our DFT code (6 atoms): 16 s on 8 vCPUs (AMD EPYC).", "DD-RSH-CAM single point, with a search for lower states, in our DFT code, 2 runs (60 to 61 atoms): 276 to 767 s each on 8 vCPUs (AMD EPYC, Intel Xeon).", "DD-RSH-CAM relaxation, with a search for lower states, in our DFT code, 6 runs (60 to 61 atoms): 160 to 3,233 s each on 8 vCPUs (AMD EPYC, Intel Xeon).", "DD-RSH-CAM band edges of the host in our DFT code (6 atoms): 8 s on 16 vCPUs (AMD EPYC).", "DD-RSH-CAM relaxation of the host's own cell in our DFT code (6 atoms): 31 s on 8 vCPUs (Intel Xeon).", "DD-RSH-CAM band edges of the host in our DFT code (6 atoms): 13 s on 8 vCPUs (AMD EPYC).", "HSE06 single point of a reference in our DFT code (2 atoms): 11 s on 8 vCPUs (AMD EPYC).", "r²SCAN single point, with a search for lower states, in our DFT code, 3 runs (60 to 61 atoms): 42 to 83 s each on 8 vCPUs (Intel Xeon).", "r²SCAN single point of a reference in our DFT code (2 atoms): 3 s on 8 vCPUs (AMD EPYC)."]}